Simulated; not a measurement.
{"formula": "MgV2Ir3Sb3", "space_group": "Cc", "property": "effective masses", "method": {"name": "r²SCAN without spin–orbit coupling or phonons, as the bare bands' conductivity masses, averaged over each edge's carriers at 300 K", "program": "The DFT code and BoltzTraP2 26.3.1"}, "notes": ["A carrier's mass is the harmonic mean over directions.", "The distance to the next band is the least at one k-point, among the states within 0.1 eV of the edge.", "Spin–orbit coupling on its heavy atoms can change the masses markedly.", "Coordinates of k are in the reciprocal axes of the conventional cell."], "caution": "Some of these results are doubtful; see the notes after them.", "structure": {"cell": {"a": 7.468, "b": 12.908, "c": 7.493, "beta": 109.67}, "sites": [["Mg", "4a", 0, 0.0855, 0], ["V", "4a", 0.0018, 0.2513, 0.5078], ["V", "4a", 0.0069, 0.4163, 0.0078], ["Ir", "4a", 0.3616, 0.4039, 0.1126], ["Ir", "4a", 0.3722, 0.2391, 0.6403], ["Ir", "4a", 0.3982, 0.0836, 0.1393], ["Sb", "4a", 0.2443, 0.0768, 0.7599], ["Sb", "4a", 0.2499, 0.2449, 0.2626], ["Sb", "4a", 0.2649, 0.4192, 0.7463]], "relaxed_in": "r²SCAN", "starting_structure": "a calculated one from the Open Quantum Materials Database"}, "values": {"electron_mass_mₑ": 1.1, "electron_masses_by_direction_mₑ": {"at 16° from the normal to the ab plane": 0.88, "along b": 1.0, "at 16° from a": 1.4}, "electron_density_of_states_mass_mₑ": 1.0, "effective_density_of_conduction_states_at_300_K_per_cm3": 2.5e+19, "conduction_bottom_at": "zone-boundary point k = (0, 1, 0)", "distance_to_the_next_conduction_band_eV": 0.37, "hole_mass_mₑ": 2.1, "hole_masses_by_direction_mₑ": {"at 8° from the normal to the ab plane": 0.96, "at 8° from a": 4.7, "along b": 6.6}, "hole_density_of_states_mass_mₑ": 5.0, "effective_density_of_valence_states_at_300_K_per_cm3": 2.8e+20, "valence_top_at": "near k = (0.64, 0, −0.05)", "distance_to_the_next_valence_band_eV": 0.06}, "ground_state": {"method": "r²SCAN", "program": "dft", "energy_above_hull_meV_per_atom": 0, "magnetic_order": "none"}, "notes_on_the_results": {"notes": ["The gap of these bands, 0.49 eV, is well under HSE06's with spin–orbit coupling, 1.05, so their edges may be other states than the real ones, or have other shapes.", "The remaining notes are on the crystal's structure and ground state.", "The ground state's band edges weren't searched for again with spin–orbit coupling, so its gap with that may be too wide.", "In r²SCAN, a gap as narrow as this crystal's is often half the real one, or less."], "on_the_method": {"known_error": "These bands' gap is far from HSE06's, which our tests don't cover, and a light band's mass can then be off by a factor of two or more."}}, "run_times": {"this_property": ["r²SCAN single point with band energies, 5 runs (18 atoms, 84 k-points): from 22 s (bands at 55 k-points) to 87 s (bands at 320 k-points) on 16 vCPUs (AMD EPYC), summing to 5.3 min.", "r²SCAN single point with band energies (18 atoms, 84 k-points, bands at 1 k-point): 31 s on 4 vCPUs (AMD EPYC).", "BoltzTraP2, band interpolation and Boltzmann transport (18 atoms, 8 bands, 574 irreducible k-points): 7 s on 4 vCPUs (AMD EPYC).", "Together these used 87 vCPU-minutes."]}}